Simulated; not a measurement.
{"formula": "Ni2RhCu5", "space_group": "Pbam", "property": "optical response and colour of a metal", "method": {"name": "r²SCAN", "program": "dft", "known_error": "In our tests on 21 metals, its reflectance near 633 nm missed the measured one by 4 percentage points in the median, but by 19 to 28 in copper, TiN and AuAl₂, and in an earlier test by 38 in VN."}, "notes": ["The spectrum is that of independent particles, without local fields or spin–orbit coupling. The free electrons' damping isn't calculated, but taken as 0.1 eV. The transitions between bands are smeared by 0.1 eV, and their lifetimes, which would smooth peaks and dips, are left out.", "A reflectance is a flat surface's at normal incidence, and the colour is that of its mirror reflection in daylight. They and ε are means over polarisations. The film is free-standing and has that mean ε, and the sunlight is AM1.5G. The sphere is far smaller than the wavelength, and a value for a range is a mean over photon energy.", "r²SCAN puts the filled d bands of Cu too high, so any transitions from them begin too low, in a true metal by some tenths of an eV.", "The lowest plasmon is taken as the first energy at which ε₁ rises through zero with an ε₂ under 2, or under 5 if that zero is sharp."], "values": {"unscreened_plasma_energy_of_free_electrons_eV": 3.37, "least_unscreened_plasma_energy_over_polarisations_eV": 3.04, "polarisation_of_plasmon_and_onset": "along a", "lowest_plasmon_eV": null, "interband_onset_eV": null, "reflectance_percent": {"450 nm": 60, "550 nm": 62, "633 nm": 65, "650 nm": 66}, "permittivity_at_633_nm": {"ε1": -10, "ε2": 20}, "interband_ε2": {"0.5 eV": 119, "0.75 eV": 99, "1 eV": 67, "1.25 eV": 38, "1.5 eV": 27, "2 eV": 20, "3 eV": 12, "5 eV": 4.8}, "plasmonic_quality_−ε1/ε2_at_633_nm": 0.51, "colour_CIELAB": {"L*": 83, "a*": 1, "b*": 2, "C*": 3}, "sunlight_absorbed_by_an_opaque_piece_percent": 31, "daylight_through_a_10_nm_film_percent": 23, "width_of_hyperbolic_range_eV": 0.0, "absorption_of_a_small_sphere_in_water_um2_per_um3": {"400 to 700 nm": 16, "700 to 1350 nm": 3.5}, "mean_interband_ε2_from_800_to_2500_nm": 67}, "structure": {"cell": {"a": 5.084, "b": 10.14, "c": 3.57}, "sites": [["Ni", "4g", 0.2482, 0.1252, 0], ["Rh", "2b", 0, 0, 0.5], ["Cu", "2d", 0, 0.5, 0.5], ["Cu", "4g", 0.2424, 0.3714, 0], ["Cu", "4h", 0.002, 0.7485, 0.5]], "relaxed_in": "r²SCAN", "starting_structure": "a calculated one from the Alexandria database"}, "ground_state": {"method": "r²SCAN", "program": "dft", "energy_above_hull_meV_per_atom": 54, "magnetic_order": "none"}, "notes_on_the_results": {"notes": ["The free electrons' plasma energy is 3.37 eV (3.8 along a, 3.2 along b and 3.0 along c). The plasmon is given for light polarised along a, where the crystal conducts best. That polarisation's ε₁ first rises through zero at 5.07 eV, but with an ε₂ of 5.1 that is too damped to count as a plasmon. That polarisation has no plasmon up to 24 eV.", "Up to 8 eV, the mean ε₂ of the transitions between bands has a local peak of 7.7 at 5.5 eV. For light polarised along a, the ε₂ of the transitions between bands is already over 1 at 0.3 eV, the lowest energy that is looked at, so no onset is given.", "Between 0.5 and 5 eV, a small sphere of it in water absorbs with its most prominent peak at 4.59 eV, where its cross-section for each volume is 89 μm² per μm³ and ε is −2.2 + 4.8i for the polarisation that absorbs most. The sphere's plasmon needs ε₁ near −3.5 and a small ε₂.", "From 5.36 eV to 5.47 eV, ε₁ is negative for one polarisation and positive for another, and that is the widest of several such stretches. But to count as hyperbolic it has to be larger in size than ε₂ in both, and no such range is 0.05 eV wide. Within that stretch it comes nearest at 5.40 eV, where ε is 0.54 + 7.2i along a, −0.71 + 8.4i along b and 0.19 + 7.1i along c."]}, "run_times": {"this_property": ["r²SCAN single point with independent-particle optics (16 atoms, 324 k-points, 162-point k-mesh for the optics, 240 bands, k·p interpolation between the k-points): 7.4 min on 4 vCPUs (Intel Xeon)."]}}